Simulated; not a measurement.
{"title": "A matched pair for the selective deposition of Si: SiH₃Cl, with no inhibitor, on Cl-terminated Si and on SiO₂", "precursor": "SiH₃Cl [chlorosilane]", "series": ["Selective deposition: SiH₃Cl [chlorosilane], with no inhibitor, on two surfaces. The first is each member in turn, and the second is amorphous SiO₂ with 4.1 OH per nm²", "Selective deposition: each precursor, with no inhibitor, on two surfaces. The first is Si(100)-(2×1), with one Cl on each dimer atom, and the second is amorphous SiO₂ with 4.1 OH per nm²"], "method": "Plane-wave PAW DFT, on periodic slabs. Learned potentials quenched any glass and proposed the poses and paths, and r²SCAN+rVV10 refined the lowest, so it gives the structures, bond lengths and charges. The other functionals' energies are single points on those structures, with hybrids only where the slab has a gap. A lower pose or path may exist, and only a few sorts of first reaction were searched.", "known_errors": "Such calculations failed our test of whether they predict a measured selectivity. A kinetic rule, which we fixed beforehand, turned their energies into a call of growth on one surface, on the other, or with no selectivity. It was right for 22 of 50 published cases (44%), where always saying “no selectivity” is right for 25. Of the 25 selective cases it got 6 and had 3 backwards, and it called 9 of the other 25 selective. Where all the functionals agreed it was right for 19 of 38. On 24 further cases it got 11, as does that same guess. This tests the slabs, the energies and that rule together, and says nothing of any one energy's accuracy. The simpler comparisons of rates that are given here weren't tested themselves, and neither they nor the methods' agreement should be read as a forecast of whether or where a film grows. Each surface is one small, ideal patch, which is taken to stay as it is. A rate is that of the most reactive site that was found, however scarce, so a face with few such sites can seem as reactive as one with many. Steps, grain boundaries, dirt, later reactions, the precursor's decomposition in the gas and the growth of nuclei are left out, so a ratio of first steps' rates isn't a film's selectivity. This method's transition states missed our check against measurements: r²SCAN+rVV10 put 18 of 19, mostly of small molecules on silicon and metals, lower against the gas than experiments do, and was off by 0.38 eV on average (76% of their mean size, or 3.7 decades in a rate at 250 °C), and rev-vdW-DF2 by 0.30 eV (59%). A second check judged r²SCAN+rVV10's mean errors by pass marks that we fixed beforehand. Its measurements are mostly of small molecules, and its desorptions mostly of weakly bound ones, near 200 K. The 55 free-energy barriers to desorption from metals were 22% off, mostly too high, which passes, but is no better than guessing one value for all (rev-vdW-DF2 was 30% off, mostly too low, and misses). Without Au and Ag r²SCAN+rVV10's error is 32%, which would miss. The 31 on bare oxides and graphite were 18% off, which passes (rev-vdW-DF2 was 29% off, and misses). The 20 prefactors of desorption were 1.5 decades off, mostly too high, which only just passes, but is no better than guessing one value for all. The 16 free-energy barriers to a first reaction on metals were 26% off, mostly too low, which misses (rev-vdW-DF2 was 26% off, mostly too low, and misses). The 14 free-energy barriers to a layer's decomposition on metals were 51% off, mostly too high, which misses, and is no better than guessing one value for all (rev-vdW-DF2 was 50% off, and misses). The worst was four times too high, in a perfect layer that left its fragments no free site, and 3 more layers gave no value. The 10 chances that a precursor reacts at a collision were 4.2 decades off, too high in 8, which misses, and is no better than guessing one value for all (rev-vdW-DF2 was 4.0 decades off, too high in 8, and misses). About half of those references are our estimates from the dose that saturates a face, whereas the calculation is for its best site. The 12 chances that H₂ or CH₄ reacts at a collision with a metal were 1.6 decades off, too high in 12, which passes (rev-vdW-DF2 was 1.0 decades off, too high in 10, and passes). The 43 full layers' densities were 27% off, which misses. On metals the outcome was right for 42 of 43 molecules that react on heating, and 18 of 27 that leave whole, which misses. Another 5 of its slowest cases hadn't ended. No rate was checked for a precursor of Mo, Ru or Hf, on a native oxide, or for any precursor on a layer. The SiO₂ slab isn't in its lowest form. The values here count from the slab as it was prepared, unless they say otherwise.", "definitions": "Energies are electronic ones, in eV, with no zero-point term. A binding energy, a top and a reaction energy count from the surface and the molecule apart, and are negative where they lie lower. A reaction's top is its highest saddle, or what stands in for one, and its products may lie higher still. Its barrier is that top above the whole molecule's bound state, as it's given. No barrier was searched between that state and the gas or a path's start, so the desorption barrier is taken as the binding's size. A reaction's values are those of the site where its path was followed, and its product may lie lower at another. A table of the fastest reaction's rates takes each method's own fastest at each temperature. A star marks what is bound to the surface, and ·H a molecule or ligand that has taken up a hydrogen.", "rates": {"about": "Rates are by transition-state theory, from each named method's energies on r²SCAN+rVV10's structures, with a value for each temperature. The spread is the range of the methods' logarithms. rev-vdW-DF2 and optB88-vdW are close kin, so their agreement shows little. Gases are ideal, with their translation, rigid rotation, symmetry number and spin. Calculated vibrations are r²SCAN+rVV10's harmonic ones, of the whole molecule and of the surface's light atoms that it engages. A small imaginary one counts as real, and any under 50 cm⁻¹ is raised to that. Estimated vibrations come from a rule of ours, which turns a gas's rigid motions into soft vibrations and is fitted to calculated ones, so their prefactors are only typical ones. On 919 calculated states, most of them outside that fit, it misses the free energy's thermal part by 12% on average (about 13-fold in a rate at 280 °C), and by far more with bulky ligands, so it's shifted to match a like calculated state where there is one. Every site is taken to cover 0.2 nm², to match the calculated one, to ignore its neighbours and to trap each molecule that strikes it while it's empty. Desorption follows from that by detailed balance. “At once” marks a constant over kT/h, about 10¹³ s⁻¹, where this theory fails and no spread is given. A reaction's rate is how fast an unreacted site is converted for good, if that were its only reaction. A product can fall back until its by-product leaves, or until a further step uses it up, which is assumed to take a second. Only the time that a site spends unreacted is counted, so a rate can exceed that step's. The rate includes the wait for a molecule, so it can't exceed the collisions, and methods that all reach that limit may still differ on the barrier. Tunnelling, other conformers and a weakly bound molecule's free gliding are left out, so the spread isn't the whole error. These are single steps on an ideal face, and not rates of growth.", "celsius": [400, 500, 600], "pressures_Pa": {"precursor": 10}}, "surfaces": {"Cl-terminated Si": {"is": "Si(100)-(2×1), with one Cl on each dimer atom", "slab's_band_edges_from_the_vacuum_eV": {"r²SCAN+rVV10": {"highest_filled": -6.22, "lowest_empty": -4.71}, "HSE06-D3(BJ)": {"highest_filled": -6.55, "lowest_empty": -4.6}}}, "SiO₂": {"is": "amorphous SiO₂ with 4.1 OH per nm²", "note": "This is one patch of 1.5 nm² of one glass, whose sites differ from each other and from other patches'. It has strained small rings, and hollows about 5 Å deep.", "slab's_band_edges_from_the_vacuum_eV": {"r²SCAN+rVV10": {"highest_filled": -8.15, "lowest_empty": -1.93}, "HSE06-D3(BJ)": {"highest_filled": -9.09, "lowest_empty": -1.75}}}}, "precursor_on_the_clean_surfaces": {"Cl-terminated Si": {"cell": "1.18 nm², 80 atoms before the gas, 2×2 k-points and 510 eV", "whole_molecule": {"held_by": "no bond or hydrogen bond, going by distances", "shortest_distances_Å": {"its Si to the face's Cl": 3.65}, "binding_energy_eV": {"r²SCAN+rVV10": -0.2, "rev-vdW-DF2": -0.19, "optB88-vdW": -0.27, "HSE06-D3(BJ)": -0.25, "ωB97M-V": -0.23, "spread": "0.08 eV (40%)"}, "vibrations": "calculated", "desorption": {"log10_rate_constant_per_second": {"r²SCAN+rVV10": ["at once", "at once", "at once"], "rev-vdW-DF2": ["at once", "at once", "at once"], "optB88-vdW": ["at once", "at once", "at once"], "HSE06-D3(BJ)": ["at once", "at once", "at once"], "ωB97M-V": ["at once", "at once", "at once"]}}}, "fastest_reaction_by_r²SCAN+rVV10_at_500_C": {"equation": "Cl* + SiH₃Cl → H* + SiH₂Cl₂", "sort": "a swap of its H for the face's Cl", "lengths_at_its_top_Å": {"Cl–Si, parting": 2.73, "Si–H, parting": 1.66, "Si–Cl, forming": 2.44, "H–Si, forming": 1.63}, "barrier_eV": {"r²SCAN+rVV10": 1.52, "rev-vdW-DF2": 1.41, "optB88-vdW": 1.45, "HSE06-D3(BJ)": 1.45, "ωB97M-V": 1.54, "spread": "0.13 eV (9%)"}, "top_eV": {"r²SCAN+rVV10": 1.32, "rev-vdW-DF2": 1.22, "optB88-vdW": 1.18, "HSE06-D3(BJ)": 1.2, "ωB97M-V": 1.31, "spread": "0.14 eV (11%)"}, "reaction_energy_with_the_by_product_in_the_gas_eV": {"r²SCAN+rVV10": -0.1, "rev-vdW-DF2": -0.06, "optB88-vdW": -0.03, "HSE06-D3(BJ)": -0.04, "ωB97M-V": -0.08, "spread": "0.07 eV (70%)"}, "desorption_barrier_of_the_by_product_eV": {"r²SCAN+rVV10": 0.26, "rev-vdW-DF2": 0.26, "optB88-vdW": 0.37, "HSE06-D3(BJ)": 0.35, "ωB97M-V": 0.31, "spread": "0.11 eV (42%)"}, "vibrations": "calculated", "log10_prefactor_per_second_at_500_C": 11.1}, "log10_rate_of_the_fastest_reaction_per_site_per_second": {"r²SCAN+rVV10": [-9.7, -8.3, -7.3], "rev-vdW-DF2": [-9.0, -7.7, -6.7], "optB88-vdW": [-8.6, -7.4, -6.4], "HSE06-D3(BJ)": [-8.8, -7.5, -6.6], "ωB97M-V": [-9.6, -8.3, -7.2], "spread": [1.1, 0.9, 0.9]}, "other_reactions": [{"equation": "SiH₃Cl → SiH₃* + Cl*, opening one of the face's Si–Si bonds", "r²SCAN+rVV10": {"top_eV": 2.69, "reaction_energy_eV": 1.6}, "notes_on_the_results": {"doubts": ["At 500 °C its product mostly falls back."]}}]}, "SiO₂": {"cell": "1.45 nm², 101 atoms before the gas, 1×1 k-points and 540 eV", "whole_molecule": {"held_by": "no bond or hydrogen bond, going by distances", "shortest_distances_Å": {"its Si to the face's O": 3.05}, "bader_charge_of_the_bound_molecule_e": 0.01, "binding_energy_eV": {"r²SCAN+rVV10": -0.55, "rev-vdW-DF2": -0.52, "optB88-vdW": -0.67, "HSE06-D3(BJ)": -0.64, "ωB97M-V": -0.6, "spread": "0.15 eV (27%)"}, "vibrations": "calculated", "desorption": {"log10_prefactor_per_second_at_500_C": 14.8, "log10_rate_constant_per_second": {"r²SCAN+rVV10": [11.9, 12.3, 12.6], "rev-vdW-DF2": [12.1, 12.5, 12.7], "optB88-vdW": [11.0, 11.5, 11.8], "HSE06-D3(BJ)": [11.2, 11.7, 12.0], "ωB97M-V": [11.5, 12.0, 12.3], "spread": [1.1, 1.0, 0.9]}}}, "fastest_reaction_by_r²SCAN+rVV10_at_500_C": {"equation": "O–H* + SiH₃Cl → O–SiH₃* + HCl", "sort": "exchange of its Cl with the face's O–H", "lengths_at_its_top_Å": {"O–H, parting": 0.97, "Si–Cl, parting": 2.35, "H–Cl, forming": 2.31, "Si–O, forming": 1.98}, "barrier_eV": {"r²SCAN+rVV10": 0.95, "rev-vdW-DF2": 1.01, "optB88-vdW": 1.08, "HSE06-D3(BJ)": 1.09, "ωB97M-V": 1.04, "spread": "0.14 eV (15%)"}, "top_eV": {"r²SCAN+rVV10": 0.4, "rev-vdW-DF2": 0.49, "optB88-vdW": 0.41, "HSE06-D3(BJ)": 0.44, "ωB97M-V": 0.44, "spread": "0.09 eV (22%)"}, "reaction_energy_with_the_by_product_in_the_gas_eV": {"r²SCAN+rVV10": -0.09, "rev-vdW-DF2": -0.05, "optB88-vdW": -0.13, "HSE06-D3(BJ)": -0.1, "ωB97M-V": -0.13, "spread": "0.08 eV"}, "desorption_barrier_of_the_by_product_eV": {"r²SCAN+rVV10": 0.43, "rev-vdW-DF2": 0.39, "optB88-vdW": 0.43, "HSE06-D3(BJ)": 0.42, "ωB97M-V": 0.35, "spread": "0.08 eV (19%)"}, "vibrations": "calculated", "log10_prefactor_per_second_at_500_C": 11.3}, "log10_rate_of_the_fastest_reaction_per_site_per_second": {"r²SCAN+rVV10": [-3.4, -2.8, -2.4], "rev-vdW-DF2": [-4.0, -3.4, -2.9], "optB88-vdW": [-3.4, -2.9, -2.4], "HSE06-D3(BJ)": [-3.7, -3.1, -2.7], "ωB97M-V": [-3.7, -3.1, -2.7], "spread": [0.6, 0.6, 0.5]}, "other_reactions": [{"equation": "O–H* + SiH₃Cl → O–SiH₂Cl* + H₂", "r²SCAN+rVV10": {"top_eV": 0.61, "reaction_energy_with_the_by_product_in_the_gas_eV": -0.93, "the_same_with_the_product_settled_to_a_lower_form_which_the_rates_do_not_use_eV": -1.14}}]}}, "comparison": {"about": "These are calculated steps on ideal slabs, and no forecast of whether or where a film grows, even where the methods agree. A rule that we built on such steps called 22 of 50 published cases of selective deposition rightly (44%), where always saying “no selectivity” gets 25. What follows comes from the same states as the rates above. The precursor's uptake is how often an empty site gains it for at least a second. Where the bound molecule stays that long, every collision is assumed to count, less any that a calculated saddle before that state turns back. Otherwise it's the collisions times the chance of its likeliest reaction that leaves its central atom there. It has a range where a product can fall back or carry that atom off, or where the whole molecule, if it ignored its neighbours, would fill most sites but leaves within a second, as the further step that uses that state up takes a second or no time. Where r²SCAN+rVV10 has a by-product leave within that second, its calculated exit is the further step, and gives no range.", "log10_of_the_precursor's_uptake_on_Cl-terminated Si_over_that_on_SiO₂": {"r²SCAN+rVV10": ["-22.0 to -6.4", "-20.9 to -5.5", "-20.0 to -4.8"], "rev-vdW-DF2": ["-20.6 to -5.0", "-19.7 to -4.3", "-19.0 to -3.8"], "optB88-vdW": ["-20.7 to -5.3", "-19.8 to -4.6", "-19.0 to -4.0"], "HSE06-D3(BJ)": ["-20.7 to -5.1", "-19.8 to -4.4", "-19.0 to -3.9"], "ωB97M-V": ["-20.3 to -6.0", "-19.4 to -5.2", "-18.7 to -4.5"], "spread": [1.7, 1.5, 1.3]}, "at_500_C": "By r²SCAN+rVV10, on Cl-terminated Si the precursor is taken up by reacting (SiH₃Cl → SiH₃* + Cl*, opening one of the face's Si–Si bonds), at under 10^-10 s⁻¹, or at about 10^-8 s⁻¹ if the product of another path (Cl* + SiH₃Cl → H* + SiH₂Cl₂), which can fall back or desorb, is used up at once. On SiO₂ the precursor is taken up by reacting (O–H* + SiH₃Cl → O–SiH₃* + HCl), at about 10^-3 s⁻¹. Its calculated uptake is at least tenfold faster on SiO₂ by all 5 methods."}, "run_times": {"about": "Measured hours of all the calculations that this pair draws on, most of which other records share. A card is a GPU.", "programs": ["dft", "dft", "PET-MAD-S 1.6.0", "simple-dftd3 1.7"], "r²SCAN+rVV10": {"core_hours": 94.73}, "rev-vdW-DF2": {"core_hours": 5.22}, "optB88-vdW": {"core_hours": 6.07}, "HSE06-D3(BJ)": {"core_hours": 23.64}, "ωB97M-V": {"core_hours": 96.29, "card_hours": 0.01}, "searches, and other runs": {"core_hours": 91.94, "card_hours": 0.12}}}